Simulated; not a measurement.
{"formula": "HfO2", "space_group": "Fm-3m", "property": "orbital make-up of the electronic states", "method": {"name": "r²SCAN, with Löwdin's projections of the states", "program": "our DFT code", "known_error": "In our tests on 61 crystals, our DFT code and VASP agreed within 0.05 eV on a centre and 1 point on a share nine times in ten, but another choice of orbitals often changes a share by 10 to 60% of itself, and typically moves a centre by 0.1 eV, or by 0.3 for an early metal's d and 0.7 for a metal's p."}, "notes": ["Our DFT code projects the states on free atoms' orbitals, made orthogonal by Löwdin's method, and our own script averages over energy, so counts and shares are approximate.", "A shell's centre is the mean energy of the middle 80% of its filled states, over all its element's atoms, and its marks are the means around their 10% and 90% points. Its count includes its share of the bonds, so a formally empty shell has one too.", "What a shell has below the lowest energy that is counted, as in the 2s bands of N, O and F, is left out, so its count can be short.", "Energies are from the valence-band top, and states are counted down to −12 eV. A shell may have gaps between its marks, so its centre is a mean and needn't be a level. Weight in a distant band can pull a mark far out, and the centre too.", "The shares of the highest filled and the lowest empty state are means over any states that are degenerate with them. Those within 0.3 eV can differ, since a flatter band nearby can outweigh that state.", "The rest of the states lies in shells that aren't named, such as most elements' outer s, or in no orbital, as between the atoms. Most metals' empty p shells aren't projected on, so their neighbours' counts and shares take in part of that weight.", "These states are calculated without spin–orbit coupling, which would split Hf 5d.", "The remaining notes are on the crystal's structure and ground state.", "The gap in r²SCAN is typically 20 to 30% too narrow, by our tests."], "values": {"filled_shells": {"Hf 5d": {"electrons_per_atom": 1.6, "centre_eV": -3.99, "lower_mark_eV": -5.4, "upper_mark_eV": -1.5}, "O 2p": {"electrons_per_atom": 5.0, "centre_eV": -2.86, "lower_mark_eV": -5.1, "upper_mark_eV": -0.9}}, "shares_within_0.3_eV_of_the_valence_band_top_percent": {"O 2p": 97, "Hf 5d": 1, "the rest": 2}, "shares_within_0.3_eV_of_the_conduction_band_bottom_percent": {"Hf 5d": 77, "O 2p": 15, "the rest": 8}, "shares_of_the_highest_filled_state_percent": {"O 2p": 99, "the rest": 1}, "shares_of_the_lowest_empty_state_percent": {"Hf 5d": 69, "O 2p": 18, "the rest": 13}}, "structure": {"cell": {"a": 5.058}, "sites": [["Hf", "4a", 0, 0, 0], ["O", "8c", 0.25, 0.25, 0.25]], "relaxed_in": "r²SCAN", "starting_structure": "a calculated one from the Materials Project"}, "ground_state": {"method": "r²SCAN", "program": "our DFT code", "energy_above_hull_meV_per_atom": 81, "magnetic_order": "none"}, "notes_on_the_results": {"notes": ["The remaining notes are on the crystal's structure and ground state.", "The crystal lies 81 meV per atom above another structure of this formula, a measured one (COD 1528988) in space group P2_1/c."]}, "run_times": {"this_property": ["Our DFT code, r²SCAN single point with density of states (3 atoms, 9×9×9 k-mesh, 19×19×19 k-mesh for the density of states): 4 s on 4 vCPUs (AMD EPYC)."]}}